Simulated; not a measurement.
{"step": "Si3H8* → SiH3SiHSiH3* + H*", "covered_by": "Si*, 12 in the cell, or 8.9 a nm²", "face": "Mo₃Si(110)", "about": "Part of a network of reactions for the thermal atomic layer deposition of Mo3Si on itself. The slab was cut from the crystal at rev-vdW-DF2's lattice (a = 4.891 Å), and is 6.7 Å thick, with its lowest 44% of atoms held and Si outermost. In rev-vdW-DF2 it had the lowest surface energy of 15 endings of 5 low-index faces that aren't polar, each in its smallest cell, at chemical potentials midway between those of the film's equilibria with its two neighbouring solids. In rev-vdW-DF2's tests of this slab with Cl, CO and an adatom, a finer k-mesh than the energies' moved an energy of adsorption by up to 0.008 eV (0.5%), a wider cell (where the site was the same) by 0.005 eV (0.3%), and more held layers by 0.05 eV (3.1%), where the percentages are of those energies' mean size.", "method": "Plane-wave PAW DFT in our DFT code. rev-vdW-DF2 made the structures and vibrations, from starts that learned potentials proposed, and r²SCAN+rVV10, optB88-vdW and RPBE are single points on those structures. optB88-vdW is close kin to rev-vdW-DF2, so their agreement shows little. RPBE has no dispersion, so it binds large fragments too weakly, to the slab and to each other. A star marks what is adsorbed. Energies are electronic, with no zero-point energy unless they say so. PET-MAD ran with D3 dispersion. The slab is Mo48Si24, with its lowest 32 atoms held, in a cell of 1.35 nm² by 25 Å, with a dipole correction. Its k-mesh is 2×2 shifted for structures and 3×3 shifted for energies, which are extrapolated from a Gaussian smearing of 0.2 eV. Each energy had a search for lower electronic states. rev-vdW-DF2's also tested for a magnet, and the other methods have spin only where it found one. In a bond or a structure the slab's atoms are marked (s) and the layer's (l), and z is from the slab's highest atom under the layer alone. Atoms count as bonded within 1.22 times the sum of their covalent radii plus 0.1 Å, and hollows of different stacking aren't told apart. Wavenumbers are with the slab held still, so by the reduced mass the stretch of a bond to one of its atoms is too low, by up to about half where that atom is much the lighter. The layer is held still too, so the stretch of a heavy atom's bond to one of its light atoms can be several times too low. The layer serves as the surface. Its atoms stay near their places in the lowest arrangement found in which all touch the slab, and none of the slab's moves by over about 1.8 Å. Each energy is taken against that layer alone. Whatever the equation names is added to the whole layer. Whether such a layer would form, or last at a process's temperature, isn't tested here. Each reactant and product is at its lowest found, in a cell of its own with the whole layer. But Si3H8* was sought by landing the free molecule, so a lower form may lie behind a barrier. A path may pass through such a form, and the values still count from the given one.", "the_layer_alone_in_rev-vdW-DF2": {"copies_by_their_bonds": {"Si to 3 Mo and 2 Si": 6, "Si to 2 Mo and 2 Si": 4, "Si to 3 Mo and 1 Si": 2}, "contacts_of_bonding_length_between_copies": {"Si–Si": 9}}, "search": "The learned potential PET-MAD began 18 scans and 40 guesses with the bonds half made, and refined the lowest. DFT tried 2 of its lowest paths, and a lower one may exist. Moves between sites are taken to be faster than the step.", "known_errors": ["Against 15 barriers of small molecules on Ru, Rh, Ir and NiAl, derived from measurements (three are those of functionals that match molecular beams, one of them RPBE), the mean absolute error was 0.41 eV (46% of the mean size) in rev-vdW-DF2, 0.50 (55%) in r²SCAN+rVV10, 0.35 (39%) in optB88-vdW and 0.16 (18%) in RPBE. On average rev-vdW-DF2 put the 7 from the gas 0.56 eV (77%) too low, the 5 splittings on the surface 0.29 eV (31%) too low and the 3 recombinations 0.28 eV (22%) too high. In rev-vdW-DF2, 29 differences between them of over 0.2 eV (0.87 on average) were 58% off, and 86% had the right sign. So rev-vdW-DF2 missed our pass mark (0.2 eV and 25%, with differences under 50% off and 85% right in sign). RPBE met it. Trends between faces are barely tested. No measured case had a halogen, a precursor or a large ligand, or was on Mo or a silicide.", "That check is of clean faces. Among spectators only two values were checked, water's binding among O on Ru and CO's barrier to burning among O on Rh (with 0.44 of a layer, against the measured 0.5), and the mean absolute error was 0.18 eV (20% of the mean size) in rev-vdW-DF2, 0.33 (37%) in r²SCAN+rVV10, 0.18 (21%) in optB88-vdW and 0.27 (30%) in RPBE. These are too few for a pass.", "A lower arrangement may exist. A fragment that is no step's reactant has seldom had such a start.", "Of 161 random states and tops on covered faces, a search twice as long from another seed found one lower by over 0.1 eV for 29 (18%), by 1.12 eV at most, and only a higher one for 25. It found one for 1 of the 2 that had none.", "In 14 random cases with no spin in the narrower cells, VASP's r²SCAN+rVV10 gave the saddles' heights over their two ends within 0.008 eV of this program's on average (1.0% of their mean size), and 0.04 eV at worst."], "outcome": "The top is a saddle that was converged on DFT's forces, with a negative curvature along its mode. DFT relaxations from its two sides gave the structures before and after it. Those could stop at 0.05 eV/Å, so either may be a shelf and no true minimum.", "top_above_the_reactants_eV": {"covered": {"rev-vdW-DF2": 0.25, "r²SCAN+rVV10": 0.28, "optB88-vdW": 0.45, "RPBE": 0.71, "range": "0.46 eV, 109% of their mean size (0.20 eV without RPBE)"}, "clean": {"rev-vdW-DF2": 0.43, "r²SCAN+rVV10": 0.39, "optB88-vdW": 0.49, "RPBE": 0.53}}, "top_above_the_free_molecule_eV": {"covered": {"rev-vdW-DF2": -0.34, "r²SCAN+rVV10": -0.27, "optB88-vdW": -0.26, "RPBE": 0.99, "range": "1.33 eV, 286% of their mean size (0.08 eV without RPBE)", "signs": "differ, but only by RPBE's"}, "clean": {"rev-vdW-DF2": -1.73, "r²SCAN+rVV10": -1.87, "optB88-vdW": -1.46, "RPBE": -0.42}}, "top_above_the_products_eV": {"covered": {"rev-vdW-DF2": 1.22, "r²SCAN+rVV10": 1.57, "optB88-vdW": 1.36, "RPBE": 1.73, "range": "0.51 eV, 35% of their mean size (0.35 eV without RPBE)"}, "clean": {"rev-vdW-DF2": 0.62, "r²SCAN+rVV10": 0.67, "optB88-vdW": 0.59, "RPBE": 0.8}}, "reaction_energy_eV": {"covered": {"rev-vdW-DF2": -0.97, "r²SCAN+rVV10": -1.29, "optB88-vdW": -0.9, "RPBE": -1.01, "range": "0.39 eV, 37% of their mean size (0.39 eV without RPBE)", "signs": "agree"}, "clean": {"rev-vdW-DF2": -0.19, "r²SCAN+rVV10": -0.28, "optB88-vdW": -0.1, "RPBE": -0.27}}, "rise_of_the_top_from_the_clean_face_eV": {"rev-vdW-DF2": 1.39, "r²SCAN+rVV10": 1.61, "optB88-vdW": 1.2, "RPBE": 1.41, "range": "0.41 eV, 29% of their mean size (0.41 eV without RPBE)", "signs": "agree"}, "rates": {"about": "By transition-state theory, at kT/h over the highest in free energy of the top and the two sides, with no tunnelling, diffusion or count of equivalent paths. Where two fragments meet, a constant is per site, and is to be multiplied by both coverages. The adsorbate's atoms vibrate harmonically on a rigid slab, with imaginary modes and those under 50 cm⁻¹ raised to that, which understates the entropy of what is loosely bound. They leave out the layer's own vibrations and the entropy of its arrangements.", "°C": [200, 300, 400], "forward": {"rev-vdW-DF2_zero_point_change_to_the_top_eV": -0.09, "rev-vdW-DF2_prefactor_over_the_top_at_300_°C_per_s": "4.4e+11", "log10_rate_constant_per_s": {"rev-vdW-DF2": [10.0, 10.3, 10.5], "r²SCAN+rVV10": [9.7, 10.1, 10.3], "optB88-vdW": [7.8, 8.5, 9.0], "RPBE": [5.0, 6.2, 7.0], "range": [5.0, 4.1, 3.5], "range_without_RPBE": [2.2, 1.8, 1.5]}}, "backward": {"rev-vdW-DF2_zero_point_change_to_the_top_eV": -0.09, "rev-vdW-DF2_prefactor_over_the_top_at_300_°C_per_s": "2.9e+12", "log10_rate_constant_per_s": {"rev-vdW-DF2": [0.4, 2.6, 4.1], "r²SCAN+rVV10": [-3.3, -0.5, 1.5], "optB88-vdW": [-1.1, 1.3, 3.0], "RPBE": [-5.0, -1.9, 0.3], "range": [5.4, 4.5, 3.8], "range_without_RPBE": [3.7, 3.1, 2.6]}}, "from_the_gas": {"about": "Of an ideal gas that is trapped at every collision, and then either leaves or takes this step, on 15 sites a nm².", "collisions_per_site_and_s_at_10_Pa": [8400.0, 7600.0, 7000.0], "log10_chance_per_collision": {"rev-vdW-DF2": [-0.6, -1.1, -1.5], "r²SCAN+rVV10": [-1.3, -1.8, -2.0], "optB88-vdW": [-1.4, -1.9, -2.1], "RPBE": [-14.7, -12.8, -11.4], "range": [14.1, 11.7, 9.9], "range_without_RPBE": [0.8, 0.8, 0.6]}}}, "in_rev-vdW-DF2": {"apart": {"Si3H8*": "no bond to the slab", "H*": "H to 1 Si", "SiH3SiHSiH3*": "Si to 1 Si"}, "along_the_path": {"before": {"eV_against_the_top_on_the_structures_mesh": -0.16, "parting_Si5–H7_Å": 1.64, "bonded": "Si to 1 Mo and 1 Si; H to 1 Mo"}, "top": {"eV_against_the_top_on_the_structures_mesh": 0.0, "parting_Si5–H7_Å": 2.09, "bonded": "Si to 1 Mo and 1 Si; H to 1 Mo"}, "after": {"eV_against_the_top_on_the_structures_mesh": -0.04, "parting_Si5–H7_Å": 2.4, "bonded": "Si to 1 Mo and 1 Si; H to 2 Mo"}}, "at_the_top": {"bonds_to_the_slab_Å": {"Si5–Si(l)": [2.7], "Si5–Mo(s)": [2.71], "H7–Mo(s)": [1.79]}, "own_bonds_Å": {"Si1–H2": 1.5, "Si1–H3": 1.5, "Si1–H4": 1.5, "Si1–Si5": 2.38, "Si5–H6": 1.52, "Si5–Si8": 2.38, "Si8–H9": 1.5, "Si8–H10": 1.5, "Si8–H11": 1.5}, "bader_charge_e": -0.36, "bader_charges_e": {"Si1": 1.87, "Si5": 0.68, "Si8": 1.9}, "work_function_eV": {"the_layer_alone": 4.97, "with_it": 5.06}, "wavenumbers_cm-1": "500i 33 60 91 112 129 133 156 171 214 232 379 391 408 463 490 519 634 721 817 841 884 900 905 911 1509 2004 2072 2115 2120 2128 2136 2143", "structure_Å": "Si1 0.00 0.00 3.54; H2 -0.39 1.45 3.54; H3 -0.13 -0.52 4.94; H4 1.45 -0.09 3.16; Si5 -1.48 -1.39 2.29; H6 -1.10 -2.69 2.99; H7 -0.05 -1.62 0.79; Si8 -3.40 -0.72 3.52; H9 -2.91 -0.32 4.88; H10 -4.07 0.48 2.92; H11 -4.42 -1.79 3.71; Mo(s) -1.39 -1.61 -0.40; Si(l) -2.73 -3.33 0.88"}}, "notes": ["Si3H8* is bound differently on the clean face (Si to 1 Mo; H to 1 Mo (×3); Si to 2 Mo and 2 Si), so the two faces' values are of unlike states.", "Si3H8* is taken as it lands from the gas, with no full bond from its Si to the slab. A form with one may be much lower, and may be the one in which it lands on another face.", "In RPBE the reactant lies above the free molecule at this structure, so barriers and rates from that state mean little there."], "doubts": ["Some of these results are doubtful; see the notes after them."], "notes_on_the_results": {"doubts": ["On PET-MAD 9 of 48 starts of Si3H8* on the clean face broke up, so it may split as it lands. Its state is only the lowest that stayed whole.", "In rev-vdW-DF2 the minimum just after the top is shallow, and lies about 1.18 eV above the products' own states. The way on from there wasn't followed, so the barrier may be too low."]}, "run_times": ["a search for a fragment's layers with the learned potential PET-MAD (104 atoms): 2,033 s on 16 vCPUs (AMD EPYC).", "anneals by molecular dynamics, and relaxations with a learned potential, and not DFT (84 atoms): 94 s on one shared H100.", "relaxations with a learned potential, and not DFT (84 atoms): 1 s on one shared H100.", "rev-vdW-DF2 relaxation of a slab in our DFT code, 5 runs (84 atoms): 54 to 101 s each on 16 vCPUs (AMD EPYC).", "rev-vdW-DF2 single point on a slab in our DFT code, with a search for lower electronic states, 4 runs (84 to 95 atoms): 22 to 727 s each on 16 vCPUs (AMD EPYC, Intel Xeon).", "a search for a fragment's poses with the learned potential PET-MAD (95 atoms): 633 s on 16 vCPUs (AMD EPYC).", "a search for a step's saddles with the learned potential PET-MAD (95 atoms): 2,304 s on 16 vCPUs (Intel Xeon).", "rev-vdW-DF2 search for a saddle and its ends in our DFT code, with the learned potential PET-MAD choosing the steps (95 atoms): 2,004 s on 16 vCPUs (Intel Xeon).", "r²SCAN+rVV10 single point on a slab in our DFT code, with a search for lower electronic states, 2 runs (84 to 95 atoms): 134 to 233 s each on 16 vCPUs (AMD EPYC, Intel Xeon).", "optB88-vdW single point on a slab in our DFT code, with a search for lower electronic states, 2 runs (84 to 95 atoms): 70 to 200 s each on 16 vCPUs (Intel Xeon).", "RPBE single point on a slab in our DFT code, with a search for lower electronic states, 2 runs (84 to 95 atoms): 38 to 61 s each on 16 vCPUs (AMD EPYC, Intel Xeon).", "rev-vdW-DF2 force constants of an adsorbate by finite differences in our DFT code, 2 runs (95 atoms): 365 to 688 s each on 16 vCPUs (AMD EPYC, Intel Xeon)."]}